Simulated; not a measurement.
{"formula": "PdPtCuAu", "space_group": "P4mm", "property": "plasma frequency and Fermi velocity", "method": {"name": "r²SCAN", "program": "The DFT code and BoltzTraP2 26.3.1", "known_error": "In our tests on 28 metals, its plasma frequencies missed the measured ones by 13% in the median and were mostly too high, most of all in the magnets Fe and FeSn, at 1.7 and 2.6 times the measured."}, "notes": ["BoltzTraP2 interpolated the bands from 767 irreducible k-points. The sums over the Fermi surface are at 300 K, without spin–orbit coupling. The plasma frequency is Drude's, unscreened. All electrons are taken to have one mean free path λ, which isn't calculated. Correlations that make electrons heavier are left out."], "values": {"plasma_frequency_eV": 6.04, "rms_fermi_velocity_1e5_m_per_s": 6.15, "resistivity_times_mean_free_path_1e-16_ohm_m2": 8.85, "lowest_plasma_frequency_eV": 5.23, "highest_plasma_frequency_eV": 6.4, "resistivity_times_mean_free_path_along_best_axis_1e-16_ohm_m2": 7.64, "resistivity_times_mean_free_path_along_worst_axis_1e-16_ohm_m2": 13.0}, "structure": {"cell": {"a": 2.789, "c": 7.603}, "sites": [["Pd", "1a", 0, 0, 0], ["Pt", "1b", 0.5, 0.5, 0.2604], ["Cu", "1a", 0, 0, 0.4871], ["Au", "1b", 0.5, 0.5, 0.7284]], "relaxed_in": "r²SCAN", "starting_structure": "a calculated one from the Alexandria database"}, "ground_state": {"method": "r²SCAN", "program": "dft", "energy_above_hull_meV_per_atom": 43, "magnetic_order": "none"}, "notes_on_the_results": {"notes": ["The plasma frequency is 6.40 eV in the ab plane and 5.23 along c, with a root mean square of 6.04. On their own k-mesh, these sums have 0.54 states per eV and atom at the Fermi level.", "The resistivity times λ is 7.64 × 10⁻¹⁶ Ω m² in the ab plane and 13.0 along c, with a harmonic mean of 8.85."]}, "run_times": {"this_property": ["r²SCAN single point with band energies, 5 runs (4 atoms, 726 k-points): from 15 s (bands at 126 k-points) to 24 s (bands at 320 k-points) on 4 vCPUs (AMD EPYC), summing to 99 s.", "BoltzTraP2, band interpolation and Boltzmann transport, 3 runs (4 atoms, 9 bands): from 22 s (126 irreducible k-points) to 33 s (767 irreducible k-points) on 4 vCPUs (AMD EPYC), summing to 81 s.", "Together these used 12 vCPU-minutes."]}}